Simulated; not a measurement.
{"formula": "Cr2NiPd8", "space_group": "C2/m", "property": "magnetic ground state among collinear orders", "method": {"name": "r²SCAN", "program": "dft", "known_error": "On metals of V to Ni other than oxides and halides in our tests, it told rightly whether a magnet has a net moment or is an antiferromagnet in 82 of 96, made strong magnets' net moments 14% too large on average, and gave moments to 13 of 22 that have no magnetic order. Its competing phases and elements may have used any of our builds. Put on one zero, their energies agreed within 0.13 meV per atom in nine of ten, but about one magnetic run in fifty ended in another state."}, "notes": ["The moments are spins alone, and a site's is that within a sphere whose radius is about 0.4 of its atom's shortest bond.", "A label such as Pd1 counts that element's sites, in the structure's order.", "r²SCAN puts the magnetic metals Cr, Fe and Co too low in energy beside many of their compounds, so one that has been made can seem unstable, most of all where that element is among its competing phases.", "Plain r²SCAN's moments in the antiferromagnetic metals that we tested were about right where the measured ones are large, but 1 to 2 μB too high where those are about 2 μB or less. Plain r²SCAN also gives moments, small or large, to many metals that have no magnetic order."], "caution": "Some of these results are doubtful; see the notes after them.", "values": {"magnetic_order": "antiferromagnetic", "kind_of_order_is_decided_in_this_method": true, "net_moment_μB_per_formula_unit": 0.0, "site_moments_μB": {"Cr": [3.2, -3.2], "Ni": [1.16, -1.16], "Pd1": [0.06, -0.06], "Pd3": [0.04, -0.04], "Pd4": [0.08, -0.08]}, "list_of_orders": [{"order": "the ground state's order (spins opposed in all of the Cr–Cr pairs at 2.92 Å, none of the Cr–Ni pairs at 3.81 Å and all of the Cr–Cr pairs at 4.60 Å)", "energy_meV_per_magnetic_atom": -99}, {"order": "spins opposed in all of the Cr–Cr pairs at 2.92 Å, half of the Cr–Ni pairs at 3.81 Å and all of the Cr–Cr pairs at 4.60 Å", "energy_meV_per_magnetic_atom": -83}, {"order": "spins opposed in all of the Cr–Cr pairs at 2.92 Å, all of the Cr–Ni pairs at 3.81 Å and all of the Cr–Cr pairs at 4.60 Å", "energy_meV_per_magnetic_atom": -74}, {"order": "Cr opposed to Ni (spins opposed in none of the Cr–Cr pairs at 2.92 Å, all of the Cr–Ni pairs at 3.81 Å and none of the Cr–Cr pairs at 4.60 Å)", "energy_meV_per_magnetic_atom": -21}, {"order": "parallel spins", "energy_meV_per_magnetic_atom": 0}]}, "structure": {"cell": {"a": 13.793, "b": 3.934, "c": 6.115, "beta": 106.22}, "sites": [["Cr", "4i", 0.2745, 0, 0.3599], ["Ni", "2a", 0, 0, 0], ["Pd", "4i", 0.0952, 0, 0.4546], ["Pd", "4i", 0.1791, 0, 0.9168], ["Pd", "4i", 0.3592, 0, 0.8099], ["Pd", "4i", 0.456, 0, 0.2674]], "relaxed_in": "r²SCAN", "starting_structure": "a calculated one from the Alexandria database"}, "ground_state": {"method": "r²SCAN", "program": "dft", "energy_above_hull_meV_per_atom": 37}, "notes_on_the_results": {"notes": ["By their coarse meshes of k-points, the list's energies can be several meV off.", "Spins are opposed in all of the Cr–Cr pairs at 2.81 Å and in none of the Cr–Ni pairs at 3.81 Å. The spins form alternating (010) layers, 2.0 Å apart.", "This is the lowest state found from 13 collinear starts. The list's distances and energies, per Cr or Ni atom, are from rougher runs with fewer k-points, on the structure relaxed from parallel spins. With the two compared states relaxed and with the full k-points, this state lies 111 meV per Cr or Ni atom below parallel spins. The list leaves out further states, from −65 up."]}}